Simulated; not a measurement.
{"formula": "Sr2Ir4SbAs3", "space_group": "P-4m2", "property": "plasma frequency and Fermi velocity", "method": {"name": "r²SCAN", "program": "The DFT code and BoltzTraP2 26.3.1", "known_error": "In our tests on 28 metals, its plasma frequencies missed the measured ones by 13% in the median and were mostly too high, most of all in the magnets Fe and FeSn, at 1.7 and 2.6 times the measured."}, "notes": ["BoltzTraP2 interpolated the bands from 115 irreducible k-points. The sums over the Fermi surface are at 300 K, without spin–orbit coupling. The plasma frequency is Drude's, unscreened. All electrons are taken to have one mean free path λ, which isn't calculated. Correlations that make electrons heavier are left out."], "structure": {"cell": {"a": 4.341, "c": 10.362}, "sites": [["Sr", "2g", 0, 0.5, 0.2471], ["Ir", "1a", 0, 0, 0], ["Ir", "1b", 0.5, 0.5, 0], ["Ir", "2g", 0, 0.5, 0.6314], ["Sb", "1c", 0.5, 0.5, 0.5], ["As", "1d", 0, 0, 0.5], ["As", "2g", 0, 0.5, 0.8683]], "relaxed_in": "r²SCAN", "starting_structure": "a calculated one from the Alexandria database"}, "values": {"plasma_frequency_eV": 3.63, "rms_fermi_velocity_1e5_m_per_s": 4.87, "resistivity_times_mean_free_path_1e-16_ohm_m2": 18.9, "lowest_plasma_frequency_eV": 2.1, "highest_plasma_frequency_eV": 4.2, "resistivity_times_mean_free_path_along_best_axis_1e-16_ohm_m2": 14.3, "resistivity_times_mean_free_path_along_worst_axis_1e-16_ohm_m2": 52.6}, "ground_state": {"method": "r²SCAN", "program": "dft", "energy_above_hull_meV_per_atom": 108, "magnetic_order": "none"}, "notes_on_the_results": {"notes": ["The plasma frequency is 4.20 eV in the ab plane and 2.10 along c, with a root mean square of 3.63. On their own k-mesh, these sums have 0.42 states per eV and atom at the Fermi level.", "The resistivity times λ is 14.3 × 10⁻¹⁶ Ω m² in the ab plane and 52.6 along c, with a harmonic mean of 18.9."]}, "run_times": {"this_property": ["r²SCAN single point with band energies (10 atoms, 256 k-points, bands at 50 k-points): 18 s on 4 vCPUs (AMD EPYC).", "r²SCAN single point with band energies, 2 runs (10 atoms, 256 k-points): 19 s (bands at 115 k-points) and 37 s (bands at 320 k-points) on 16 vCPUs (AMD EPYC).", "BoltzTraP2, band interpolation and Boltzmann transport, 2 runs (10 atoms, 8 bands): 5 s (50 irreducible k-points) and 5 s (115 irreducible k-points) on 4 vCPUs (AMD EPYC).", "Together these used 17 vCPU-minutes."]}}